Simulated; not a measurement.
{"formula": "Au2MnGe", "space_group": "Pmma", "property": "Mössbauer parameters", "of": {"nucleus": "197Au"}, "method": {"name": "r²SCAN", "program": "dft", "known_error": "Those of linear gold(I) were 11 to 38% too small, and those of square-planar gold(III) up to 1.9 mm/s off, most of all where the measured one is near zero. These runs use the DFT code's usual PAW data, as the ground state did."}, "notes": ["The hyperfine field rests on the calculated magnetic order, leaves out its orbital and dipolar parts, which can be as large, and isn't given as a value. It has hardly been tested at this nucleus, and may be several times off.", "Spin–orbit coupling is left out, which can move the gradients at and beside Au. In our tests it moved some heavy elements' by next to nothing, and Bi's in Bi₂Se₃ by over half.", "The gradients are those of the magnetic state, whose order, uneven filling of the orbitals or slight distortion can give a site a gradient or an asymmetry that the structure's symmetry forbids.", "The line was fitted to shifts from −1.47 to +2.45 mm/s, so one outside that range may be further off.", "The remaining notes are on the crystal's structure and ground state.", "r²SCAN can give a metal moments that are too large, or that the real one lacks, and can choose the wrong order."], "caution": "The crystal's structure or ground state is in some doubt; see the notes after the results.", "structure": {"cell": {"a": 7.244, "b": 3.059, "c": 6.403}, "sites": [["Au", "4i", 0.0565, 0, 0.2152], ["Mn", "2f", 0.25, 0.5, 0.9128], ["Ge", "2e", 0.25, 0, 0.5624]], "relaxed_in": "r²SCAN", "starting_structure": "a calculated one from the Alexandria database"}, "values": {"sites": {"Au": {"isomer_shift_mm_per_s": null, "quadrupole_splitting_mm_per_s": 2.02, "Vzz_1e21_V_per_m2": 17.7, "asymmetry": 0.68, "Vzz_axis": "along b", "contact_hyperfine_field_T": null}}}, "ground_state": {"method": "r²SCAN", "program": "dft", "energy_above_hull_meV_per_atom": 113, "magnetic_order": "antiferromagnetic", "kind_of_order_is_decided_in_this_method": false}, "notes_on_the_results": {"notes": ["The parameters are for atoms at rest. Velocities are for the γ ray of 77.3 keV. The splitting has the sign of eQVzz, for the ground level's tabulated quadrupole moment Q of +547 mb (Stone, IAEA, INDC(NDS)-0833, 2021).", "At Au the isomer shift comes out as +2.71 mm/s.", "At Au the calculation gives a contact hyperfine field of size 11.2 T.", "By Löwdin's projections in the DFT code, Au's d orbitals hold 9.67 electrons, and dxy + dx²−y² − (dxz + dyz)/2 − dz² is −0.09, with z along the axis of Vzz. These counts move charge from anions to cations, so they compare only between sites with like neighbours, and to about 0.03 electron. A positive imbalance makes Vzz more positive, but uneven p orbitals, which aren't counted, often outweigh it.", "The isomer shift is against a source in Pt, from the density at the nucleus by a straight line that is fitted to the measured shifts of 12 sites. It misses those by nearly a fifth of their range, so the shift isn't given as a value.", "The remaining notes are on the crystal's structure and ground state.", "The magnetic order is undecided, since the lowest states are too close to rank with confidence."]}, "run_times": {"this_property": ["r²SCAN single point with electric field gradients (16 atoms, 672 k-points, spin-polarised): 5.4 min on 16 vCPUs (Intel Xeon).", "r²SCAN single point with electric field gradients on a coarser k-mesh as a check (16 atoms, 312 k-points, spin-polarised): 2.0 min on 16 vCPUs (Intel Xeon).", "r²SCAN single point (16 atoms, 312 k-points, spin-polarised): 2.3 min on 16 vCPUs (Intel Xeon).", "Together these used 2.6 vCPU-hours."]}}